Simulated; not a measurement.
{"formula": "Gd2IrPb", "space_group": "P4/mmm", "property": "Mössbauer parameters", "of": {"nucleus": "193Ir"}, "method": {"name": "r²SCAN", "program": "dft", "known_error": "These runs use the DFT code's usual PAW data, as the ground state did."}, "notes": ["The hyperfine field rests on the calculated magnetic order, leaves out its orbital and dipolar parts, which can be as large, and isn't given as a value. It has hardly been tested at this nucleus, and may be several times off.", "Spin–orbit coupling is left out, which can move the gradients at and beside Gd, Ir and Pb. In our tests it moved some heavy elements' by next to nothing, and Bi's in Bi₂Se₃ by over half.", "The gradients are those of the magnetic state, whose order, uneven filling of the orbitals or slight distortion can give a site a gradient or an asymmetry that the structure's symmetry forbids.", "The remaining notes are on the crystal's structure and ground state.", "r²SCAN can give a metal moments that are too large, or that the real one lacks, and can choose the wrong order."], "values": {"sites": {"Ir": {"isomer_shift_mm_per_s": 1.82, "quadrupole_splitting_mm_per_s": 0.75, "Vzz_1e21_V_per_m2": 4.88, "asymmetry": 0, "Vzz_axis": "along c", "contact_hyperfine_field_T": null}}}, "structure": {"cell": {"a": 3.434, "c": 8.334}, "sites": [["Gd", "2g", 0, 0, 0.2075], ["Ir", "1c", 0.5, 0.5, 0], ["Pb", "1d", 0.5, 0.5, 0.5]], "relaxed_in": "r²SCAN", "starting_structure": "a calculated one from the Alexandria database"}, "ground_state": {"method": "r²SCAN", "program": "dft", "energy_above_hull_meV_per_atom": 59, "magnetic_order": "antiferromagnetic", "kind_of_order_is_decided_in_this_method": false}, "notes_on_the_results": {"notes": ["The parameters are for atoms at rest. Velocities are for the γ ray of 73 keV. The splitting has the sign of eQVzz, for the ground level's tabulated quadrupole moment Q of +751 mb (Stone, IAEA, INDC(NDS)-0833, 2021).", "At Ir the calculation gives a contact hyperfine field of size 182.9 T.", "By Löwdin's projections in the DFT code, Ir's d orbitals hold 8.07 electrons, and dxy + dx²−y² − (dxz + dyz)/2 − dz² is −0.13, with z along the axis of Vzz. These counts move charge from anions to cations, so they compare only between sites with like neighbours, and to about 0.03 electron. A positive imbalance makes Vzz more positive, but uneven p orbitals, which aren't counted, often outweigh it.", "The isomer shift is against Ir metal, from the density at the nucleus by a straight line that is fitted to the measured shifts of 7 sites. So few sites make the known error itself unsure, and five of them are complex ions, which we calculated in salts of our own choice."]}, "run_times": {"this_property": ["r²SCAN single point with electric field gradients (8 atoms, 2,028 k-points, spin-polarised): 63 s on 16 vCPUs (Intel Xeon).", "r²SCAN single point with electric field gradients on a coarser k-mesh as a check (8 atoms, 1,014 k-points, spin-polarised): 66 s on 4 vCPUs (Intel Xeon).", "r²SCAN single point (8 atoms, 1,152 k-points, spin-polarised): 79 s on 16 vCPUs (Intel Xeon).", "Together these used 42 vCPU-minutes."]}}